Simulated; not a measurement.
{"material": "amorphous Al₀.₆Sr₀.₄O₁.₃ on GaN", "family": "amorphous insulators on GaN and silicon carbide", "design": {"channel": "GaN", "host": "Al", "guest": "Sr", "share": 0.4, "nitrogen": 0}, "what": "one periodic stack of amorphous Al₀.₆Sr₀.₄O₁.₃ and GaN(0001), with two interfaces", "formula": "Al32Ga120Sr21H18N120O78", "method": "Quenched from the melt with the learned potential PET-MAD, and partly relaxed in r²SCAN with the channel's inner planes held. The barriers use this stack's line-up, HSE06 edges for the channel, and dielectric-dependent PBE0 edges for the vibrating glass. The channel is two mirrored halves, whose backs are capped with hydrogen and face each other across a gap.", "check_against_measurements": {"summary": "Barriers for holes were compared with 18 photoemission values from three groups, mostly of simple oxides on GaN. A change of insulator within one group's values was 0.63 eV off, against 1.03 eV for predicting no change, but among the metal oxides alone it was hardly better than predicting no change. Barriers for electrons failed the same check (1.6 eV off, no better than no change), and oxynitrides, the interface's own dipole and the other properties are unchecked.", "properties": {"barrier for holes": {"bar": "missed, with an error in a change of 0.63 eV, where 0.5 was allowed and predicting no change gives 1.03", "least_change_taken_as_resolved": "0.65 eV"}}, "failed": {"barrier for electrons": "an error in a change of 1.63 eV, against a bar of 0.50 and 1.60 for predicting no change"}}, "caveats": ["The hybrid's gaps of these glasses can miss those of real films by about 2 eV either way. Silica's is 9.9 eV against a measured 8.9 (Afanas'ev and Stesmans, 2000), and MgO's barriers on GaN are 2.3 eV for holes and 0.1 for electrons, against a measured 1.2 and 2.8 (Supardan and colleagues, 2019)."], "caution": "Some of these results are doubtful; see the notes after them.", "against_photoemission": "This very pair wasn't compared. In the check's Al₂O₃ on GaN, the insulator's conduction edge over the channel's valence edge is 0.13 eV above the median of 3 series of measurements (whose values span 0.8 eV), and the barrier for holes is within 0.1 eV of the median of 2 series of measurements (whose values span 0.8 eV). In the check's Al₀.₆₄Ti₀.₃₆O₁.₆₈ on GaN, the insulator's conduction edge over the channel's valence edge is 1.55 eV above one group's measured value, and the barrier for holes is 0.66 eV above one group's measured value. This design may miss by another amount.", "quench_ps": 13.8, "barriers_ev": {"electrons": 1.841, "holes": 1.162}, "r2scan_gap_at_one_k_point_ev": 2.226, "largest_force_left_ev_angstrom": 0.094, "structure_from_learned_potential": {"lattice_angstrom": [[9.567, 5.524, 0.0], [-9.567, 5.524, 0.0], [0.0, 0.0, 49.227]], "sites_fractional": [["Ga", 0.9961, 0.4999, 0.5694], ["Ga", 0.1675, 0.8342, 0.5722], ["Ga", 0.9995, 0.0007, 0.5699], ["Ga", 0.1641, 0.3326, 0.5674], ["Ga", 0.3288, 0.6676, 0.5685], ["Ga", 0.333, 0.1705, 0.5718], ["Ga", 0.497, 0.5028, 0.5646], ["Ga", 0.6663, 0.8353, 0.5716], ["Ga", 0.4985, 0.0035, 0.5718], ["Ga", 0.6657, 0.3368, 0.5696], ["Ga", 0.8329, 0.6695, 0.5714], ["Ga", 0.8358, 0.1701, 0.5691], ["N", 0.1639, 0.6671, 0.5564], ["N", 0.3331, 0.0033, 0.5586], ["N", 0.1671, 0.1675, 0.5564], ["N", 0.3284, 0.5018, 0.5554], ["N", 0.4978, 0.8351, 0.5581], ["N", 0.4968, 0.3332, 0.5561], ["N", 0.6679, 0.6721, 0.5566], ["N", 0.8322, 0.0, 0.5569], ["N", 0.6657, 0.1691, 0.5573], ["N", 0.8319, 0.5032, 0.5568], ["N", 0.0004, 0.833, 0.5581], ["N", 0.9996, 0.3353, 0.5563], ["Ga", 0.166, 0.6671, 0.5172], ["Ga", 0.3332, 0.0003, 0.5182], ["Ga", 0.1671, 0.1661, 0.5171], ["Ga", 0.332, 0.5004, 0.516], ["Ga", 0.5004, 0.8342, 0.5178], ["Ga", 0.4992, 0.3317, 0.5168], ["Ga", 0.6687, 0.6691, 0.517], ["Ga", 0.8333, 0.9997, 0.5174], ["Ga", 0.6662, 0.1668, 0.5176], ["Ga", 0.8331, 0.5008, 0.5173], ["Ga", 0.0004, 0.8329, 0.518], ["Ga", 0.9996, 0.3336, 0.5167], ["N", 0.0, 0.5, 0.5042], ["N", 0.1667, 0.8333, 0.5042], ["N", 0.0, 0.0, 0.5042], ["N", 0.1667, 0.3333, 0.5042], ["N", 0.3333, 0.6667, 0.5042], ["N", 0.3333, 0.1667, 0.5042], ["N", 0.5, 0.5, 0.5042], ["N", 0.6667, 0.8333, 0.5042], ["N", 0.5, 0.0, 0.5042], ["N", 0.6667, 0.3333, 0.5042], ["N", 0.8333, 0.6667, 0.5042], ["N", 0.8333, 0.1667, 0.5042], ["Ga", 0.0, 0.5, 0.4644], ["Ga", 0.1667, 0.8333, 0.4644], ["Ga", 0.0, 0.0, 0.4644], ["Ga", 0.1667, 0.3333, 0.4644], ["Ga", 0.3333, 0.6667, 0.4644], ["Ga", 0.3333, 0.1667, 0.4644], ["Ga", 0.5, 0.5, 0.4644], ["Ga", 0.6667, 0.8333, 0.4644], ["Ga", 0.5, 0.0, 0.4644], ["Ga", 0.6667, 0.3333, 0.4644], ["Ga", 0.8333, 0.6667, 0.4644], ["Ga", 0.8333, 0.1667, 0.4644], ["N", 0.1667, 0.6667, 0.4514], ["N", 0.3333, 1.0, 0.4514], ["N", 0.1667, 0.1667, 0.4514], ["N", 0.3333, 0.5, 0.4514], ["N", 0.5, 0.8333, 0.4514], ["N", 0.5, 0.3333, 0.4514], ["N", 0.6667, 0.6667, 0.4514], ["N", 0.8333, 1.0, 0.4514], ["N", 0.6667, 0.1667, 0.4514], ["N", 0.8333, 0.5, 0.4514], ["N", 0.0, 0.8333, 0.4514], ["N", 1.0, 0.3333, 0.4514], ["Ga", 0.1667, 0.6667, 0.4117], ["Ga", 0.3333, 1.0, 0.4117], ["Ga", 0.1667, 0.1667, 0.4117], ["Ga", 0.3333, 0.5, 0.4117], ["Ga", 0.5, 0.8333, 0.4117], ["Ga", 0.5, 0.3333, 0.4117], ["Ga", 0.6667, 0.6667, 0.4117], ["Ga", 0.8333, 1.0, 0.4117], ["Ga", 0.6667, 0.1667, 0.4117], ["Ga", 0.8333, 0.5, 0.4117], ["Ga", 0.0, 0.8333, 0.4117], ["Ga", 1.0, 0.3333, 0.4117], ["N", 0.0, 0.5, 0.3987], ["N", 0.1667, 0.8333, 0.3987], ["N", 0.0, 0.0, 0.3987], ["N", 0.1667, 0.3333, 0.3987], ["N", 0.3333, 0.6667, 0.3987], ["N", 0.3333, 0.1667, 0.3987], ["N", 0.5, 0.5, 0.3987], ["N", 0.6667, 0.8333, 0.3987], ["N", 0.5, 0.0, 0.3987], ["N", 0.6667, 0.3333, 0.3987], ["N", 0.8333, 0.6667, 0.3987], ["N", 0.8333, 0.1667, 0.3987], ["Ga", 0.0, 0.5, 0.3589], ["Ga", 0.1667, 0.8333, 0.3589], ["Ga", 0.0, 0.0, 0.3589], ["Ga", 0.1667, 0.3333, 0.3589], ["Ga", 0.3333, 0.6667, 0.3589], ["Ga", 0.3333, 0.1667, 0.3589], ["Ga", 0.5, 0.5, 0.3589], ["Ga", 0.6667, 0.8333, 0.3589], ["Ga", 0.5, 0.0, 0.3589], ["Ga", 0.6667, 0.3333, 0.3589], ["Ga", 0.8333, 0.6667, 0.3589], ["Ga", 0.8333, 0.1667, 0.3589], ["N", 0.1667, 0.6667, 0.3459], ["N", 0.3333, 1.0, 0.3459], ["N", 0.1667, 0.1667, 0.3459], ["N", 0.3333, 0.5, 0.3459], ["N", 0.5, 0.8333, 0.3459], ["N", 0.5, 0.3333, 0.3459], ["N", 0.6667, 0.6667, 0.3459], ["N", 0.8333, 1.0, 0.3459], ["N", 0.6667, 0.1667, 0.3459], ["N", 0.8333, 0.5, 0.3459], ["N", 0.0, 0.8333, 0.3459], ["N", 1.0, 0.3333, 0.3459], ["H", 0.3333, 1.0, 0.3252], ["H", 0.1667, 0.1667, 0.3252], ["H", 0.3333, 0.5, 0.3252], ["H", 0.5, 0.8333, 0.3252], ["H", 0.6667, 0.6667, 0.3252], ["H", 0.6667, 0.1667, 0.3252], ["H", 0.8333, 0.5, 0.3252], ["H", 0.0, 0.8333, 0.3252], ["H", 1.0, 0.3333, 0.3252], ["Ga", 0.0056, 0.5011, 0.0014], ["Ga", 0.1695, 0.8321, 0.9981], ["Ga", 0.003, 0.9976, 0.0025], ["Ga", 0.1719, 0.333, 0.0003], ["Ga", 0.335, 0.6683, 0.9999], ["Ga", 0.3405, 0.1671, 0.9974], ["Ga", 0.5065, 0.4985, 0.9974], ["Ga", 0.666, 0.8328, 0.9995], ["Ga", 0.5053, 0.0029, 0.0022], ["Ga", 0.6727, 0.3332, 0.0025], ["Ga", 0.8317, 0.6651, 0.9991], ["Ga", 0.8395, 0.1638, 0.0033], ["N", 0.1691, 0.6677, 0.0134], ["N", 0.3349, 0.0001, 0.0126], ["N", 0.1733, 0.1645, 0.0127], ["N", 0.3397, 0.5015, 0.0114], ["N", 0.5028, 0.8346, 0.0133], ["N", 0.504, 0.3329, 0.0127], ["N", 0.667, 0.6661, 0.0126], ["N", 0.8341, 0.9956, 0.0143], ["N", 0.6727, 0.1661, 0.0144], ["N", 0.8369, 0.5031, 0.013], ["N", 0.0016, 0.8286, 0.012], ["N", 0.0057, 0.3336, 0.0143], ["Ga", 0.1674, 0.6675, 0.0527], ["Ga", 0.3327, 0.0003, 0.0523], ["Ga", 0.1685, 0.1667, 0.0526], ["Ga", 0.3348, 0.5006, 0.0519], ["Ga", 0.5006, 0.8332, 0.0528], ["Ga", 0.4994, 0.3333, 0.0524], ["Ga", 0.6663, 0.6661, 0.0522], ["Ga", 0.8328, 0.9986, 0.0535], ["Ga", 0.6671, 0.1663, 0.0538], ["Ga", 0.8341, 0.5012, 0.0529], ["Ga", 0.0005, 0.8317, 0.0524], ["Ga", 0.0014, 0.3339, 0.0534], ["N", 0.0, 0.5, 0.0658], ["N", 0.1667, 0.8333, 0.0658], ["N", 0.0, 0.0, 0.0658], ["N", 0.1667, 0.3333, 0.0658], ["N", 0.3333, 0.6667, 0.0658], ["N", 0.3333, 0.1667, 0.0658], ["N", 0.5, 0.5, 0.0658], ["N", 0.6667, 0.8333, 0.0658], ["N", 0.5, 0.0, 0.0658], ["N", 0.6667, 0.3333, 0.0658], ["N", 0.8333, 0.6667, 0.0658], ["N", 0.8333, 0.1667, 0.0658], ["Ga", 0.0, 0.5, 0.1055], ["Ga", 0.1667, 0.8333, 0.1055], ["Ga", 0.0, 0.0, 0.1055], ["Ga", 0.1667, 0.3333, 0.1055], ["Ga", 0.3333, 0.6667, 0.1055], ["Ga", 0.3333, 0.1667, 0.1055], ["Ga", 0.5, 0.5, 0.1055], ["Ga", 0.6667, 0.8333, 0.1055], ["Ga", 0.5, 0.0, 0.1055], ["Ga", 0.6667, 0.3333, 0.1055], ["Ga", 0.8333, 0.6667, 0.1055], ["Ga", 0.8333, 0.1667, 0.1055], ["N", 0.1667, 0.6667, 0.1185], ["N", 0.3333, 1.0, 0.1185], ["N", 0.1667, 0.1667, 0.1185], ["N", 0.3333, 0.5, 0.1185], ["N", 0.5, 0.8333, 0.1185], ["N", 0.5, 0.3333, 0.1185], ["N", 0.6667, 0.6667, 0.1185], ["N", 0.8333, 1.0, 0.1185], ["N", 0.6667, 0.1667, 0.1185], ["N", 0.8333, 0.5, 0.1185], ["N", 0.0, 0.8333, 0.1185], ["N", 1.0, 0.3333, 0.1185], ["Ga", 0.1667, 0.6667, 0.1583], ["Ga", 0.3333, 1.0, 0.1583], ["Ga", 0.1667, 0.1667, 0.1583], ["Ga", 0.3333, 0.5, 0.1583], ["Ga", 0.5, 0.8333, 0.1583], ["Ga", 0.5, 0.3333, 0.1583], ["Ga", 0.6667, 0.6667, 0.1583], ["Ga", 0.8333, 1.0, 0.1583], ["Ga", 0.6667, 0.1667, 0.1583], ["Ga", 0.8333, 0.5, 0.1583], ["Ga", 0.0, 0.8333, 0.1583], ["Ga", 1.0, 0.3333, 0.1583], ["N", 0.0, 0.5, 0.1713], ["N", 0.1667, 0.8333, 0.1713], ["N", 0.0, 0.0, 0.1713], ["N", 0.1667, 0.3333, 0.1713], ["N", 0.3333, 0.6667, 0.1713], ["N", 0.3333, 0.1667, 0.1713], ["N", 0.5, 0.5, 0.1713], ["N", 0.6667, 0.8333, 0.1713], ["N", 0.5, 0.0, 0.1713], ["N", 0.6667, 0.3333, 0.1713], ["N", 0.8333, 0.6667, 0.1713], ["N", 0.8333, 0.1667, 0.1713], ["Ga", 0.0, 0.5, 0.211], ["Ga", 0.1667, 0.8333, 0.211], ["Ga", 0.0, 0.0, 0.211], ["Ga", 0.1667, 0.3333, 0.211], ["Ga", 0.3333, 0.6667, 0.211], ["Ga", 0.3333, 0.1667, 0.211], ["Ga", 0.5, 0.5, 0.211], ["Ga", 0.6667, 0.8333, 0.211], ["Ga", 0.5, 0.0, 0.211], ["Ga", 0.6667, 0.3333, 0.211], ["Ga", 0.8333, 0.6667, 0.211], ["Ga", 0.8333, 0.1667, 0.211], ["N", 0.1667, 0.6667, 0.224], ["N", 0.3333, 1.0, 0.224], ["N", 0.1667, 0.1667, 0.224], ["N", 0.3333, 0.5, 0.224], ["N", 0.5, 0.8333, 0.224], ["N", 0.5, 0.3333, 0.224], ["N", 0.6667, 0.6667, 0.224], ["N", 0.8333, 1.0, 0.224], ["N", 0.6667, 0.1667, 0.224], ["N", 0.8333, 0.5, 0.224], ["N", 0.0, 0.8333, 0.224], ["N", 1.0, 0.3333, 0.224], ["H", 0.3333, 1.0, 0.2448], ["H", 0.1667, 0.1667, 0.2448], ["H", 0.3333, 0.5, 0.2448], ["H", 0.5, 0.8333, 0.2448], ["H", 0.6667, 0.6667, 0.2448], ["H", 0.6667, 0.1667, 0.2448], ["H", 0.8333, 0.5, 0.2448], ["H", 0.0, 0.8333, 0.2448], ["H", 1.0, 0.3333, 0.2448], ["Sr", 0.3141, 0.3145, 0.9256], ["Sr", 0.3777, 0.9395, 0.7718], ["O", 0.3306, 0.5723, 0.8264], ["O", 0.6934, 0.0132, 0.6532], ["O", 0.149, 0.4713, 0.7228], ["O", 0.6677, 0.8636, 0.6089], ["Al", 0.4979, 0.504, 0.6721], ["O", 0.7821, 0.3087, 0.6644], ["O", 0.0083, 0.78, 0.735], ["O", 0.1619, 0.3006, 0.9637], ["Al", 0.9385, 0.9743, 0.8466], ["O", 0.7929, 0.4736, 0.7482], ["O", 0.1185, 0.6106, 0.6546], ["O", 0.4888, 0.5175, 0.6025], ["O", 0.2449, 0.4958, 0.9067], ["O", 0.9909, 0.4795, 0.9646], ["O", 0.303, 0.6291, 0.6078], ["Sr", 0.1227, 0.6096, 0.9259], ["Sr", 0.146, 0.6314, 0.8136], ["Al", 0.2498, 0.5457, 0.7518], ["O", 0.5903, 0.2116, 0.9157], ["O", 0.0433, 0.1478, 0.9182], ["O", 0.8378, 0.17, 0.6065], ["Sr", 0.5108, 0.1978, 0.6405], ["Al", 0.0085, 0.1594, 0.9523], ["O", 0.4341, 0.6301, 0.7399], ["O", 0.8046, 0.8126, 0.8357], ["Al", 0.6832, 0.9967, 0.7547], ["O", 0.8081, 0.6096, 0.6903], ["Al", 0.8545, 0.3235, 0.9531], ["O", 0.6036, 0.4757, 0.6496], ["Al", 0.8555, 0.6552, 0.7521], ["O", 0.0906, 0.0769, 0.7222], ["O", 0.294, 0.0581, 0.8446], ["Al", 0.7519, 0.7166, 0.7039], ["Sr", 0.4588, 0.7798, 0.646], ["O", 0.385, 0.7829, 0.6913], ["O", 0.6454, 0.126, 0.7634], ["O", 0.3434, 0.315, 0.8153], ["O", 0.5044, 0.0171, 0.9634], ["Al", 0.1651, 0.1688, 0.6204], ["Sr", 0.6727, 0.0355, 0.901], ["Sr", 0.4786, 0.6798, 0.9283], ["O", 0.7965, 0.6557, 0.6086], ["O", 0.1911, 0.8358, 0.9609], ["O", 0.2163, 0.4116, 0.776], ["Al", 0.6326, 0.5091, 0.6153], ["O", 0.5686, 0.9129, 0.7254], ["Al", 0.3339, 0.4892, 0.6179], ["Al", 0.5843, 0.6841, 0.7624], ["Al", 0.9163, 0.0447, 0.7159], ["O", 0.8713, 0.3032, 0.9185], ["O", 0.2257, 0.6759, 0.7665], ["Al", 0.7524, 0.3494, 0.9036], ["O", 0.3406, 0.7034, 0.9635], ["O", 0.4962, 0.7704, 0.8773], ["Sr", 0.7947, 0.6616, 0.881], ["O", 0.6272, 0.8482, 0.7757], ["Al", 0.6727, 0.5392, 0.9382], ["O", 0.6921, 0.3094, 0.9649], ["Al", 0.9654, 0.0005, 0.8979], ["Al", 0.8615, 0.701, 0.82], ["Al", 0.1516, 0.6476, 0.6202], ["Al", 0.3443, 0.4643, 0.802], ["Sr", 0.6088, 0.405, 0.7929], ["O", 0.3838, 0.1846, 0.9602], ["O", 0.5257, 0.491, 0.9601], ["Al", 0.1546, 0.8876, 0.8551], ["O", 0.8379, 0.8564, 0.9155], ["Sr", 0.5542, 0.808, 0.8246], ["O", 0.5778, 0.6758, 0.6891], ["Al", 0.7738, 0.3791, 0.8374], ["Sr", 0.4051, 0.5193, 0.8689], ["Sr", 0.8657, 0.5439, 0.6477], ["Sr", 0.1049, 0.1432, 0.7772], ["Al", 0.1501, 0.9572, 0.734], ["O", 0.8106, 0.6788, 0.9604], ["O", 0.8308, 0.6733, 0.7861], ["O", 0.6492, 0.3642, 0.6059], ["O", 0.0336, 0.9295, 0.8734], ["Sr", 0.8805, 0.9396, 0.6474], ["O", 0.5155, 0.561, 0.7882], ["O", 0.2916, 0.9399, 0.7181], ["O", 0.8401, 0.8918, 0.6965], ["O", 0.7924, 0.5082, 0.9188], ["Sr", 0.8821, 0.3285, 0.7658], ["O", 0.0226, 0.0205, 0.6065], ["Al", 0.6856, 0.0275, 0.6179], ["O", 0.4207, 0.9242, 0.818], ["O", 0.0368, 0.7734, 0.8307], ["Sr", 0.0422, 0.3134, 0.8811], ["O", 0.5818, 0.5496, 0.9085], ["O", 0.9736, 0.9927, 0.9647], ["O", 0.2428, 0.2703, 0.8713], ["O", 0.7104, 0.6818, 0.7392], ["O", 0.8798, 0.0471, 0.8724], ["O", 0.8645, 0.0703, 0.7486], ["O", 0.1065, 0.1764, 0.6527], ["O", 0.8639, 0.1755, 0.9648], ["Sr", 0.9951, 0.327, 0.6416], ["Sr", 0.6539, 0.3666, 0.7074], ["Al", 0.3873, 0.8455, 0.8816], ["O", 0.3229, 0.1807, 0.6097], ["Al", 0.4467, 0.9528, 0.7064], ["O", 0.5642, 0.1054, 0.6897], ["O", 0.7534, 0.5349, 0.8363], ["O", 0.3662, 0.5127, 0.6526], ["O", 0.2219, 0.0271, 0.7656], ["O", 0.6749, 0.8368, 0.9618], ["Al", 0.4671, 0.0704, 0.839], ["Al", 0.3549, 0.8627, 0.9517], ["Al", 0.7365, 0.1441, 0.6786], ["O", 0.8887, 0.1601, 0.6943], ["Sr", 0.1213, 0.6646, 0.7063], ["O", 0.1857, 0.3349, 0.6063], ["O", 0.1849, 0.8076, 0.6081], ["O", 0.8162, 0.3647, 0.8709], ["O", 0.9024, 0.412, 0.8128], ["O", 0.4408, 0.3701, 0.6952], ["Al", 0.2441, 0.1912, 0.8406], ["O", 0.0033, 0.5014, 0.6066], ["O", 0.0693, 0.0977, 0.8266], ["Sr", 0.1972, 0.3022, 0.6969], ["O", 0.5049, 0.0165, 0.8699], ["Al", 0.4904, 0.7384, 0.7112], ["O", 0.6012, 0.2396, 0.8289], ["Al", 0.8275, 0.8416, 0.9507], ["Al", 0.5314, 0.1795, 0.9491], ["O", 0.2126, 0.7872, 0.8724], ["O", 0.5269, 0.019, 0.6096], ["O", 0.3872, 0.8504, 0.9178]]}, "structure_after_r2scan": {"lattice_angstrom": [[9.567, 5.524, 0.0], [-9.567, 5.524, 0.0], [0.0, 0.0, 49.227]], "sites_fractional": [["Ga", 0.9946, 0.4992, 0.5693], ["Ga", 0.1655, 0.8333, 0.5722], ["Ga", 0.9976, 0.9999, 0.57], ["Ga", 0.1626, 0.3318, 0.5674], ["Ga", 0.3274, 0.6672, 0.5687], ["Ga", 0.3309, 0.1696, 0.5718], ["Ga", 0.4953, 0.5022, 0.5646], ["Ga", 0.665, 0.8347, 0.5714], ["Ga", 0.4971, 0.0029, 0.5716], ["Ga", 0.664, 0.336, 0.5697], ["Ga", 0.8309, 0.6682, 0.5716], ["Ga", 0.8342, 0.1693, 0.5692], ["N", 0.1629, 0.6668, 0.5564], ["N", 0.3314, 0.0025, 0.5585], ["N", 0.1656, 0.167, 0.5564], ["N", 0.327, 0.5014, 0.5555], ["N", 0.4964, 0.8343, 0.558], ["N", 0.495, 0.3327, 0.5561], ["N", 0.6663, 0.6713, 0.5565], ["N", 0.831, 0.9997, 0.5568], ["N", 0.6646, 0.1688, 0.5573], ["N", 0.8305, 0.5025, 0.5568], ["N", 0.9985, 0.8323, 0.5582], ["N", 0.9983, 0.3345, 0.5563], ["Ga", 0.166, 0.6671, 0.5172], ["Ga", 0.333, 0.0002, 0.5183], ["Ga", 0.167, 0.1661, 0.5171], ["Ga", 0.3318, 0.5004, 0.5161], ["Ga", 0.5001, 0.834, 0.5178], ["Ga", 0.499, 0.3315, 0.5169], ["Ga", 0.6687, 0.6692, 0.5171], ["Ga", 0.8332, 0.9997, 0.5175], ["Ga", 0.6661, 0.1668, 0.5176], ["Ga", 0.8329, 0.5008, 0.5174], ["Ga", 1.0, 0.8327, 0.5181], ["Ga", 0.9994, 0.3335, 0.5168], ["N", 0.0, 0.5, 0.5042], ["N", 0.1667, 0.8333, 0.5042], ["N", 0.0, 0.0, 0.5042], ["N", 0.1667, 0.3333, 0.5042], ["N", 0.3333, 0.6667, 0.5042], ["N", 0.3333, 0.1667, 0.5042], ["N", 0.5, 0.5, 0.5042], ["N", 0.6667, 0.8333, 0.5042], ["N", 0.5, 0.0, 0.5042], ["N", 0.6667, 0.3333, 0.5042], ["N", 0.8333, 0.6667, 0.5042], ["N", 0.8333, 0.1667, 0.5042], ["Ga", 0.0, 0.5, 0.4644], ["Ga", 0.1667, 0.8333, 0.4644], ["Ga", 0.0, 0.0, 0.4644], ["Ga", 0.1667, 0.3333, 0.4644], ["Ga", 0.3333, 0.6667, 0.4644], ["Ga", 0.3333, 0.1667, 0.4644], ["Ga", 0.5, 0.5, 0.4644], ["Ga", 0.6667, 0.8333, 0.4644], ["Ga", 0.5, 0.0, 0.4644], ["Ga", 0.6667, 0.3333, 0.4644], ["Ga", 0.8333, 0.6667, 0.4644], ["Ga", 0.8333, 0.1667, 0.4644], ["N", 0.1667, 0.6667, 0.4514], ["N", 0.3333, 1.0, 0.4514], ["N", 0.1667, 0.1667, 0.4514], ["N", 0.3333, 0.5, 0.4514], ["N", 0.5, 0.8333, 0.4514], ["N", 0.5, 0.3333, 0.4514], ["N", 0.6667, 0.6667, 0.4514], ["N", 0.8333, 1.0, 0.4514], ["N", 0.6667, 0.1667, 0.4514], ["N", 0.8333, 0.5, 0.4514], ["N", 0.0, 0.8333, 0.4514], ["N", 1.0, 0.3333, 0.4514], ["Ga", 0.1667, 0.6667, 0.4117], ["Ga", 0.3333, 1.0, 0.4117], ["Ga", 0.1667, 0.1667, 0.4117], ["Ga", 0.3333, 0.5, 0.4117], ["Ga", 0.5, 0.8333, 0.4117], ["Ga", 0.5, 0.3333, 0.4117], ["Ga", 0.6667, 0.6667, 0.4117], ["Ga", 0.8333, 1.0, 0.4117], ["Ga", 0.6667, 0.1667, 0.4117], ["Ga", 0.8333, 0.5, 0.4117], ["Ga", 0.0, 0.8333, 0.4117], ["Ga", 1.0, 0.3333, 0.4117], ["N", 0.0, 0.5, 0.3987], ["N", 0.1667, 0.8333, 0.3987], ["N", 0.0, 0.0, 0.3987], ["N", 0.1667, 0.3333, 0.3987], ["N", 0.3333, 0.6667, 0.3987], ["N", 0.3333, 0.1667, 0.3987], ["N", 0.5, 0.5, 0.3987], ["N", 0.6667, 0.8333, 0.3987], ["N", 0.5, 0.0, 0.3987], ["N", 0.6667, 0.3333, 0.3987], ["N", 0.8333, 0.6667, 0.3987], ["N", 0.8333, 0.1667, 0.3987], ["Ga", 0.0, 0.5, 0.3589], ["Ga", 0.1667, 0.8333, 0.3589], ["Ga", 0.0, 0.0, 0.3589], ["Ga", 0.1667, 0.3333, 0.3589], ["Ga", 0.3333, 0.6667, 0.3589], ["Ga", 0.3333, 0.1667, 0.3589], ["Ga", 0.5, 0.5, 0.3589], ["Ga", 0.6667, 0.8333, 0.3589], ["Ga", 0.5, 0.0, 0.3589], ["Ga", 0.6667, 0.3333, 0.3589], ["Ga", 0.8333, 0.6667, 0.3589], ["Ga", 0.8333, 0.1667, 0.3589], ["N", 0.1667, 0.6667, 0.3459], ["N", 0.3333, 1.0, 0.3459], ["N", 0.1667, 0.1667, 0.3459], ["N", 0.3333, 0.5, 0.3459], ["N", 0.5, 0.8333, 0.3459], ["N", 0.5, 0.3333, 0.3459], ["N", 0.6667, 0.6667, 0.3459], ["N", 0.8333, 1.0, 0.3459], ["N", 0.6667, 0.1667, 0.3459], ["N", 0.8333, 0.5, 0.3459], ["N", 0.0, 0.8333, 0.3459], ["N", 1.0, 0.3333, 0.3459], ["H", 0.3333, 1.0, 0.3252], ["H", 0.1667, 0.1667, 0.3252], ["H", 0.3333, 0.5, 0.3252], ["H", 0.5, 0.8333, 0.3252], ["H", 0.6667, 0.6667, 0.3252], ["H", 0.6667, 0.1667, 0.3252], ["H", 0.8333, 0.5, 0.3252], ["H", 0.0, 0.8333, 0.3252], ["H", 1.0, 0.3333, 0.3252], ["Ga", 0.0046, 0.5011, 0.0014], ["Ga", 0.1681, 0.8319, 0.9984], ["Ga", 0.002, 0.9978, 0.0022], ["Ga", 0.1702, 0.3322, 0.9999], ["Ga", 0.3342, 0.668, 0.9997], ["Ga", 0.3399, 0.1669, 0.9973], ["Ga", 0.5058, 0.4982, 0.9975], ["Ga", 0.6647, 0.8323, 0.9996], ["Ga", 0.5038, 0.0019, 0.002], ["Ga", 0.6715, 0.3331, 0.0023], ["Ga", 0.8304, 0.6648, 0.9988], ["Ga", 0.838, 0.1636, 0.0029], ["N", 0.1686, 0.6673, 0.0135], ["N", 0.3343, 0.0001, 0.0128], ["N", 0.1726, 0.1643, 0.0126], ["N", 0.3384, 0.5007, 0.0113], ["N", 0.5018, 0.8343, 0.0134], ["N", 0.5033, 0.3325, 0.0128], ["N", 0.6664, 0.6658, 0.0128], ["N", 0.8337, 0.9962, 0.0142], ["N", 0.6715, 0.1656, 0.0143], ["N", 0.8357, 0.503, 0.013], ["N", 0.0, 0.8288, 0.012], ["N", 0.0046, 0.3331, 0.0142], ["Ga", 0.1673, 0.6674, 0.0527], ["Ga", 0.3326, 0.0004, 0.0523], ["Ga", 0.1685, 0.1667, 0.0524], ["Ga", 0.3346, 0.5004, 0.0518], ["Ga", 0.5004, 0.8333, 0.0528], ["Ga", 0.4994, 0.3332, 0.0523], ["Ga", 0.6663, 0.6661, 0.0522], ["Ga", 0.8327, 0.9988, 0.0534], ["Ga", 0.667, 0.1662, 0.0536], ["Ga", 0.8338, 0.5013, 0.0528], ["Ga", 0.0001, 0.8318, 0.0523], ["Ga", 0.0013, 0.3338, 0.0532], ["N", 0.0, 0.5, 0.0658], ["N", 0.1667, 0.8333, 0.0658], ["N", 0.0, 0.0, 0.0658], ["N", 0.1667, 0.3333, 0.0658], ["N", 0.3333, 0.6667, 0.0658], ["N", 0.3333, 0.1667, 0.0658], ["N", 0.5, 0.5, 0.0658], ["N", 0.6667, 0.8333, 0.0658], ["N", 0.5, 0.0, 0.0658], ["N", 0.6667, 0.3333, 0.0658], ["N", 0.8333, 0.6667, 0.0658], ["N", 0.8333, 0.1667, 0.0658], ["Ga", 0.0, 0.5, 0.1055], ["Ga", 0.1667, 0.8333, 0.1055], ["Ga", 0.0, 0.0, 0.1055], ["Ga", 0.1667, 0.3333, 0.1055], ["Ga", 0.3333, 0.6667, 0.1055], ["Ga", 0.3333, 0.1667, 0.1055], ["Ga", 0.5, 0.5, 0.1055], ["Ga", 0.6667, 0.8333, 0.1055], ["Ga", 0.5, 0.0, 0.1055], ["Ga", 0.6667, 0.3333, 0.1055], ["Ga", 0.8333, 0.6667, 0.1055], ["Ga", 0.8333, 0.1667, 0.1055], ["N", 0.1667, 0.6667, 0.1185], ["N", 0.3333, 1.0, 0.1185], ["N", 0.1667, 0.1667, 0.1185], ["N", 0.3333, 0.5, 0.1185], ["N", 0.5, 0.8333, 0.1185], ["N", 0.5, 0.3333, 0.1185], ["N", 0.6667, 0.6667, 0.1185], ["N", 0.8333, 1.0, 0.1185], ["N", 0.6667, 0.1667, 0.1185], ["N", 0.8333, 0.5, 0.1185], ["N", 0.0, 0.8333, 0.1185], ["N", 1.0, 0.3333, 0.1185], ["Ga", 0.1667, 0.6667, 0.1583], ["Ga", 0.3333, 1.0, 0.1583], ["Ga", 0.1667, 0.1667, 0.1583], ["Ga", 0.3333, 0.5, 0.1583], ["Ga", 0.5, 0.8333, 0.1583], ["Ga", 0.5, 0.3333, 0.1583], ["Ga", 0.6667, 0.6667, 0.1583], ["Ga", 0.8333, 1.0, 0.1583], ["Ga", 0.6667, 0.1667, 0.1583], ["Ga", 0.8333, 0.5, 0.1583], ["Ga", 0.0, 0.8333, 0.1583], ["Ga", 1.0, 0.3333, 0.1583], ["N", 0.0, 0.5, 0.1713], ["N", 0.1667, 0.8333, 0.1713], ["N", 0.0, 0.0, 0.1713], ["N", 0.1667, 0.3333, 0.1713], ["N", 0.3333, 0.6667, 0.1713], ["N", 0.3333, 0.1667, 0.1713], ["N", 0.5, 0.5, 0.1713], ["N", 0.6667, 0.8333, 0.1713], ["N", 0.5, 0.0, 0.1713], ["N", 0.6667, 0.3333, 0.1713], ["N", 0.8333, 0.6667, 0.1713], ["N", 0.8333, 0.1667, 0.1713], ["Ga", 0.0, 0.5, 0.211], ["Ga", 0.1667, 0.8333, 0.211], ["Ga", 0.0, 0.0, 0.211], ["Ga", 0.1667, 0.3333, 0.211], ["Ga", 0.3333, 0.6667, 0.211], ["Ga", 0.3333, 0.1667, 0.211], ["Ga", 0.5, 0.5, 0.211], ["Ga", 0.6667, 0.8333, 0.211], ["Ga", 0.5, 0.0, 0.211], ["Ga", 0.6667, 0.3333, 0.211], ["Ga", 0.8333, 0.6667, 0.211], ["Ga", 0.8333, 0.1667, 0.211], ["N", 0.1667, 0.6667, 0.224], ["N", 0.3333, 1.0, 0.224], ["N", 0.1667, 0.1667, 0.224], ["N", 0.3333, 0.5, 0.224], ["N", 0.5, 0.8333, 0.224], ["N", 0.5, 0.3333, 0.224], ["N", 0.6667, 0.6667, 0.224], ["N", 0.8333, 1.0, 0.224], ["N", 0.6667, 0.1667, 0.224], ["N", 0.8333, 0.5, 0.224], ["N", 0.0, 0.8333, 0.224], ["N", 1.0, 0.3333, 0.224], ["H", 0.3333, 1.0, 0.2448], ["H", 0.1667, 0.1667, 0.2448], ["H", 0.3333, 0.5, 0.2448], ["H", 0.5, 0.8333, 0.2448], ["H", 0.6667, 0.6667, 0.2448], ["H", 0.6667, 0.1667, 0.2448], ["H", 0.8333, 0.5, 0.2448], ["H", 0.0, 0.8333, 0.2448], ["H", 1.0, 0.3333, 0.2448], ["Sr", 0.3114, 0.3158, 0.9252], ["Sr", 0.3664, 0.9335, 0.771], ["O", 0.3164, 0.5637, 0.8262], ["O", 0.6881, 0.0105, 0.653], ["O", 0.1396, 0.4672, 0.7221], ["O", 0.6647, 0.8626, 0.6087], ["Al", 0.4901, 0.5005, 0.6722], ["O", 0.7739, 0.3047, 0.6642], ["O", 0.9971, 0.7752, 0.7356], ["O", 0.1577, 0.2974, 0.9635], ["Al", 0.9253, 0.966, 0.8459], ["O", 0.7821, 0.4676, 0.7478], ["O", 0.1114, 0.6077, 0.6546], ["O", 0.4843, 0.5157, 0.6025], ["O", 0.2426, 0.4951, 0.9063], ["O", 0.9885, 0.4804, 0.9648], ["O", 0.2994, 0.6289, 0.6079], ["Sr", 0.1179, 0.6065, 0.9255], ["Sr", 0.1305, 0.6215, 0.8126], ["Al", 0.2388, 0.5408, 0.7512], ["O", 0.5902, 0.2093, 0.9159], ["O", 0.0367, 0.1451, 0.9174], ["O", 0.834, 0.1687, 0.6065], ["Sr", 0.5066, 0.1942, 0.6402], ["Al", 0.0044, 0.1575, 0.9516], ["O", 0.4231, 0.6246, 0.7397], ["O", 0.7906, 0.8029, 0.8355], ["Al", 0.6707, 0.9906, 0.7545], ["O", 0.7979, 0.6058, 0.6905], ["Al", 0.8535, 0.3247, 0.9529], ["O", 0.5957, 0.4715, 0.6497], ["Al", 0.8437, 0.6487, 0.7521], ["O", 0.0796, 0.0719, 0.7225], ["O", 0.2762, 0.0499, 0.8437], ["Al", 0.7414, 0.7127, 0.7039], ["Sr", 0.4555, 0.7783, 0.6464], ["O", 0.3736, 0.7776, 0.6911], ["O", 0.6324, 0.1197, 0.7632], ["O", 0.3274, 0.3051, 0.8138], ["O", 0.4997, 0.014, 0.9634], ["Al", 0.1613, 0.1687, 0.6205], ["Sr", 0.6681, 0.0419, 0.8954], ["Sr", 0.4787, 0.6873, 0.9273], ["O", 0.7913, 0.6521, 0.6086], ["O", 0.1868, 0.8346, 0.9614], ["O", 0.2049, 0.4077, 0.7755], ["Al", 0.6271, 0.5061, 0.6156], ["O", 0.5558, 0.9073, 0.7254], ["Al", 0.33, 0.4889, 0.618], ["Al", 0.5725, 0.6776, 0.7622], ["Al", 0.9058, 0.0407, 0.7159], ["O", 0.8772, 0.3154, 0.9183], ["O", 0.2136, 0.6704, 0.7658], ["Al", 0.7491, 0.3484, 0.9033], ["O", 0.3394, 0.7036, 0.9634], ["O", 0.4874, 0.7722, 0.8766], ["Sr", 0.7862, 0.6603, 0.8806], ["O", 0.6141, 0.8415, 0.7753], ["Al", 0.6682, 0.5396, 0.9379], ["O", 0.6905, 0.3077, 0.9649], ["Al", 0.9562, 0.9965, 0.8973], ["Al", 0.8461, 0.6895, 0.82], ["Al", 0.1465, 0.6463, 0.6203], ["Al", 0.3316, 0.4572, 0.8016], ["Sr", 0.597, 0.3968, 0.7917], ["O", 0.3829, 0.1838, 0.9603], ["O", 0.5243, 0.4891, 0.9604], ["Al", 0.1405, 0.8787, 0.8545], ["O", 0.8307, 0.8535, 0.9154], ["Sr", 0.5364, 0.7995, 0.8235], ["O", 0.5678, 0.6724, 0.689], ["Al", 0.7562, 0.3666, 0.837], ["Sr", 0.3977, 0.5179, 0.8686], ["Sr", 0.8597, 0.5422, 0.6482], ["Sr", 0.096, 0.1403, 0.7766], ["Al", 0.1387, 0.9517, 0.7343], ["O", 0.8077, 0.6775, 0.9602], ["O", 0.8144, 0.66, 0.7862], ["O", 0.6448, 0.3624, 0.6058], ["O", 0.0206, 0.9218, 0.8728], ["Sr", 0.8777, 0.9389, 0.6476], ["O", 0.5035, 0.5548, 0.7881], ["O", 0.2795, 0.9341, 0.7179], ["O", 0.8308, 0.8878, 0.6966], ["O", 0.7852, 0.5075, 0.9177], ["Sr", 0.8693, 0.3209, 0.7656], ["O", 0.0186, 0.0213, 0.6065], ["Al", 0.682, 0.0256, 0.6178], ["O", 0.4025, 0.9149, 0.8176], ["O", 0.0215, 0.7631, 0.8306], ["Sr", 0.0386, 0.3117, 0.8804], ["O", 0.5739, 0.5486, 0.9086], ["O", 0.9708, 0.9918, 0.9645], ["O", 0.2339, 0.2687, 0.8701], ["O", 0.6993, 0.6763, 0.7392], ["O", 0.8714, 0.043, 0.8717], ["O", 0.8518, 0.0643, 0.7485], ["O", 0.1026, 0.1756, 0.6527], ["O", 0.8621, 0.1762, 0.9645], ["Sr", 0.9904, 0.3269, 0.6419], ["Sr", 0.6452, 0.362, 0.707], ["Al", 0.3736, 0.8418, 0.8813], ["O", 0.3186, 0.1793, 0.6096], ["Al", 0.4352, 0.9477, 0.7061], ["O", 0.5542, 0.0992, 0.6891], ["O", 0.7406, 0.5248, 0.8371], ["O", 0.3602, 0.5107, 0.6525], ["O", 0.2126, 0.0232, 0.7654], ["O", 0.6724, 0.8343, 0.9623], ["Al", 0.4477, 0.063, 0.8379], ["Al", 0.3489, 0.8605, 0.9515], ["Al", 0.728, 0.1404, 0.6785], ["O", 0.8787, 0.1562, 0.6944], ["Sr", 0.1109, 0.6605, 0.7066], ["O", 0.1825, 0.3344, 0.6062], ["O", 0.1777, 0.8056, 0.6082], ["O", 0.7952, 0.3373, 0.8701], ["O", 0.8851, 0.4014, 0.8125], ["O", 0.434, 0.369, 0.6957], ["Al", 0.23, 0.185, 0.8397], ["O", 0.0001, 0.5001, 0.6064], ["O", 0.0549, 0.0912, 0.826], ["Sr", 0.1901, 0.2978, 0.6976], ["O", 0.4838, 0.0129, 0.8691], ["Al", 0.4782, 0.733, 0.7111], ["O", 0.583, 0.2311, 0.8278], ["Al", 0.8243, 0.8407, 0.9505], ["Al", 0.5298, 0.1771, 0.9491], ["O", 0.1981, 0.7789, 0.8722], ["O", 0.5237, 0.018, 0.6093], ["O", 0.3726, 0.8452, 0.9174]]}, "definitions": "The barrier for holes is the channel's valence edge less the insulator's, and that for electrons is the insulator's conduction edge less the channel's. By our own rule, the glass's valence edge passes over one filled level for every 20 anions, which in oxides usually puts it 0.2 to 0.7 eV under the highest, and with nitrogen can put it further. Its conduction edge passes over up to as many empty levels that are spread over fewer than ten atoms.", "notes_on_the_results": {"known_limit": "Against 12 measured cases on GaN and SiC, ten of this method's conduction edges were within about 0.8 eV, as often high as low. MgO's was about 3 eV too low, and that of an oxide of Al and Ti 1.5 eV too high. So a change in the barrier for electrons between insulators was no better than predicting none. "}, "run_times": ["r²SCAN and HSE06 on the channel's crystal (4 atoms): 11 s on 16 vCPUs (Intel Xeon).", "melt, quench and vibrations of the glass with PET-MAD, 6 runs (115 atoms): 1,566 to 2,793 s each on 4 vCPUs (AMD EPYC).", "r²SCAN relaxation of the glass in the DFT code, 6 runs (115 atoms): 110 to 306 s each on 16 vCPUs (AMD EPYC, Intel Xeon).", "levels of the glass in the DFT code, once with HSE06 and twice with dielectric-dependent PBE0, 6 runs (115 atoms): 234 to 694 s each on 16 vCPUs (AMD EPYC, Intel Xeon).", "melt and quench of the insulator on the channel with PET-MAD, 10 runs (299 atoms): 1,103 to 1,937 s each on 16 vCPUs (AMD EPYC).", "r²SCAN relaxation of the stack in the DFT code, 10 runs (389 atoms): 391 to 664 s each on 16 vCPUs (AMD EPYC, Intel Xeon)."]}